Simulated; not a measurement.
{"formula": "NH4BAsO4F", "space_group": "Cc", "property": "electric field gradients and quadrupole couplings", "method": {"name": "r²SCAN+rVV10", "program": "dft", "known_error": "In our tests on 74 crystals, 83 quadrupole couplings of various elements lay typically 10% from the measured ones, and within 25% four times in five, though small ones can be far off."}, "notes": ["The gradients are for atoms at rest. Vzz is the tensor's principal value of largest size. A coupling is the size of eQVzz/h, for the isotope's tabulated quadrupole moment Q (Stone, IAEA, INDC(NDS)-0833, 2021). A site's number counts its element's sites in the structure's order.", "Our tests had no ²H, and no ¹⁴N in a molecule. Where water or a CH₃, NH₃ or NH₄ group turns, a measured coupling is an average, and can be far smaller.", "The remaining notes are on the crystal's structure and ground state.", "The gap in r²SCAN+rVV10 is typically 20 to 30% too narrow, by our tests."], "caution": "Some of these results are doubtful; see the notes after them.", "values": {"sites": {"N": {"Vzz_1e21_V_per_m2": 0.49, "asymmetry": 0.96, "isotope": "14N", "quadrupole_coupling_size_MHz": 0.242, "highest_NQR_line_MHz": 0.24}, "H1": {"Vzz_1e21_V_per_m2": 3.25, "asymmetry": 0.02, "isotope": "2H", "quadrupole_coupling_size_MHz": 0.225, "highest_NQR_line_MHz": 0.169}, "H2": {"Vzz_1e21_V_per_m2": 2.67, "asymmetry": 0.0, "isotope": "2H", "quadrupole_coupling_size_MHz": 0.185, "highest_NQR_line_MHz": 0.139}, "H3": {"Vzz_1e21_V_per_m2": 2.92, "asymmetry": 0.02, "isotope": "2H", "quadrupole_coupling_size_MHz": 0.202, "highest_NQR_line_MHz": 0.152}, "H4": {"Vzz_1e21_V_per_m2": 2.67, "asymmetry": 0.01, "isotope": "2H", "quadrupole_coupling_size_MHz": 0.185, "highest_NQR_line_MHz": 0.139}, "B": {"Vzz_1e21_V_per_m2": 0.076, "asymmetry": 0.97, "isotope": "11B", "quadrupole_coupling_size_MHz": 0.075, "highest_NQR_line_MHz": 0.043}, "As": {"Vzz_1e21_V_per_m2": -9.12, "asymmetry": 0.19, "Vzz_axis": "towards a neighbouring O", "isotope": "75As", "quadrupole_coupling_size_MHz": 68.6, "highest_NQR_line_MHz": 34.5}, "O1": {"Vzz_1e21_V_per_m2": 13.5, "asymmetry": 0.5, "isotope": "17O", "quadrupole_coupling_size_MHz": 8.36, "highest_NQR_line_MHz": 2.4}, "O2": {"Vzz_1e21_V_per_m2": 13.5, "asymmetry": 0.55, "isotope": "17O", "quadrupole_coupling_size_MHz": 8.37, "highest_NQR_line_MHz": 2.39}, "O3": {"Vzz_1e21_V_per_m2": 13.9, "asymmetry": 0.43, "isotope": "17O", "quadrupole_coupling_size_MHz": 8.62, "highest_NQR_line_MHz": 2.5}, "O4": {"Vzz_1e21_V_per_m2": 14.3, "asymmetry": 0.12, "isotope": "17O", "quadrupole_coupling_size_MHz": 8.88, "highest_NQR_line_MHz": 2.66}, "F": {"Vzz_1e21_V_per_m2": 14.6, "asymmetry": 0.06}}}, "structure": {"cell": {"a": 4.404, "b": 8.079, "c": 12.468, "beta": 90.15}, "sites": [["N", "4a", 0, 0.1487, 0], ["H", "4a", 0.0365, 0.1545, 0.0807], ["H", "4a", 0.1773, 0.0856, -0.0357], ["H", "4a", 0.302, 0.4137, 0.4836], ["H", "4a", 0.487, 0.2334, 0.468], ["B", "4a", 0.1101, 0.16, 0.6948], ["As", "4a", 0.103, 0.4826, 0.7777], ["O", "4a", 0.2764, 0.3104, 0.7271], ["O", "4a", 0.3341, 0.0264, 0.6831], ["O", "4a", 0.3821, 0.3714, 0.2774], ["O", "4a", 0.4837, 0.0305, 0.4025], ["F", "4a", 0.4752, 0.3223, 0.0936]], "relaxed_in": "r²SCAN+rVV10", "starting_structure": "a measured one from the Crystallography Open Database"}, "ground_state": {"method": "r²SCAN+rVV10", "program": "dft", "energy_above_hull_meV_per_atom": 19, "magnetic_order": "none"}, "notes_on_the_results": {"notes": ["By Löwdin's projections, As's p orbital along the axis of Vzz holds 0.65 electrons, and the two across it 0.65 each on average. These counts move charge from anions to cations, so they compare only between sites with like neighbours, and to about 0.03 electron. In our tests an imbalance of under 0.2 electron followed the gradient poorly.", "Where the asymmetry is near 1, Vzz's sign and axis say little."]}, "run_times": {"this_property": ["r²SCAN+rVV10 single point with electric field gradients (24 atoms, 192 k-points): 13 s on 16 vCPUs (AMD EPYC).", "r²SCAN+rVV10 single point (24 atoms, 192 k-points): 22 s on 16 vCPUs (AMD EPYC).", "Together these used 9.3 vCPU-minutes."]}}